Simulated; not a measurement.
{"material": "amorphous SiO₂/largely crystalline HfO₂ with an oxide layer of 75% In and 25% Lu", "family": "dipole layers between amorphous silica and largely crystalline hafnia", "design": {"dopant": "In", "codopant": "Lu", "share": 25}, "added_cations_1e14_per_cm2": {"In": 5.44, "Lu": 1.81}, "method": "Learned potentials made this structure. NEP89 quenched the two films, and PET-MAD relaxed them, and then, with every mass set to 25 u, melted the middle of the stack at 5000 K, held it at 3200 K for 4.5 ps, cooled it to 1400 K in 9 ps and then to 100 K, and relaxed it. r²SCAN at 500 eV (PAW, Γ point, dipole correction) then relaxed it for up to 12 steps, towards 0.12 eV/Å. Atoms tagged 0 stayed where the potentials put them, and those tagged 2 moved as one body. The undoped stacks' and crystalline oxides' values were calculated beforehand in the DFT code, with the same PAW files. A threshold shift is the vacuum step of a blank, which is the same stack with a layer of HfO₂, less this stack's.", "check_against_measurements": "This method missed its check: for six elements, differences between mean shifts were 0.32 V off, where 0.25 was allowed and predicting no change gives 0.44. That supports a large change's direction, and not its size. The other quantities are unchecked. No measured shift was compared for In. No measured shift was compared for Lu.", "limits": "There is no silicon channel, gate metal or fixed charge, and the layer was put at the interface by hand. The potentials have no explicit long-range electrostatics. PET-MAD's energies favour large dipoles more than r²SCAN's do, so it probably exaggerates differences between layers. The slab's free faces can set its gap. The melt's height is fixed by an assumed volume for each oxide, which the added thickness mostly repeats.", "note": "This is one small glass. Its step scatters from glass to glass by 0.6 to 1.2 V, depending on the layer, so only the mean of many is a prediction. A state's shares are as the DFT code divides it among the atoms, and another division would give other shares.", "zero_of_the_shifts": "The blank only adds HfO₂ to HfO₂, which should shift nothing, yet its vacuum step lies 0.26 ± 0.05 V from that of the stack with no layer, for an unknown cause. So the zero of these shifts is unsure by about that much, and those from the blank were mostly more negative than the measured ones. This layer's mean shift is negative from the blank and positive from the stack with no layer, so the calculation doesn't show which way it moves a threshold.", "threshold_shift_of_all_cells_V": {"mean": -0.205, "standard_error": 0.072, "cells": 127, "mean_from_the_stack_with_no_layer": 0.057}, "r2SCAN": {"vacuum_step_hafnia_less_silica_eV": -0.522, "slab_gap_eV": 2.796, "highest_filled_state_shares": {"O": 0.78, "Si": 0.0, "Hf": 0.01, "Lu": 0.18, "In": 0.03}, "lowest_empty_state_shares": {"O": 0.55, "Si": 0.06, "Hf": 0.02, "Lu": 0.01, "In": 0.37}, "threshold_shift_V": -1.336, "largest_force_left_eV_per_angstrom": 0.105, "dopants": {"In": {"effective_coordination_number": 3.99, "oxygen_bond_angstrom": 2.06, "share_of_its_oxygens_on_Si": 0.27, "share_of_its_oxygens_on_Hf": 0.64}, "Lu": {"effective_coordination_number": 5.49, "oxygen_bond_angstrom": 2.205, "share_of_its_oxygens_on_Si": 0.09, "share_of_its_oxygens_on_Hf": 0.73}}, "Si_O_Si_bridges": 45, "oxygens_on_one_Si": 6, "O_O_bonds": 0}, "structure_from_the_learned_potentials": {"cell_angstrom": [10.5, 10.5, 29.0], "elements": "O O Si O Si O O O O O Si Si O O O O O O O Si O O Si O O O O O Si O O O O Si O Si O Si O O Si O O O Si O O O Si O Si Si Si Si Si O O O O O O O O O Si Si Si Si O Si O Si Hf O O O Hf Hf O O O O O O Hf Hf O O O O O O O O O O O O O O O Hf Hf O O Hf Hf O O Hf Hf O O O Hf O O Hf Hf Hf O Hf O O O O O Hf O O Hf Hf O Hf O O O O Hf Hf O O Hf Hf O Lu O O O In O O O In Lu In O In O In O O O In", "tags": "00010011011110000011101100110101000001010110010010111111110011111000000011221221212122212111122122222211211112222122112211212112221121111212111211111111111111111111", "positions_angstrom": [[3.497, 2.172, 6.26], [4.709, 10.22, 8.587], [0.591, 2.062, 8.622], [7.467, 2.542, 9.355], [2.102, 1.363, 6.27], [1.678, 7.81, 5.162], [0.498, 2.22, 10.244], [3.146, 3.669, 11.475], [9.574, 1.588, 8.278], [8.555, 0.279, 10.427], [6.909, 3.991, 9.703], [9.231, 5.303, 11.457], [5.608, 3.781, 10.605], [1.025, 2.388, 5.604], [9.637, 4.157, 6.353], [4.038, 8.484, 5.814], [7.383, 0.137, 8.229], [5.687, 0.768, 6.42], [4.864, 8.034, 10.808], [4.419, 4.625, 11.29], [10.105, 6.27, 10.44], [10.448, 8.305, 8.895], [4.624, 1.028, 9.619], [8.491, 6.258, 12.541], [1.365, 6.654, 7.542], [8.922, 6.267, 7.973], [8.295, 8.12, 10.043], [2.348, 7.828, 9.877], [2.509, 8.99, 5.92], [8.323, 7.546, 14.785], [2.26, 10.498, 5.395], [3.213, 1.24, 10.422], [4.19, 7.248, 8.191], [8.236, 1.189, 9.097], [9.948, 6.637, 5.627], [6.011, 10.142, 7.561], [7.526, 5.428, 5.933], [3.922, 7.225, 9.776], [5.747, 3.474, 6.335], [8.127, 8.984, 12.475], [4.978, 2.168, 6.874], [10.493, 9.29, 11.356], [8.052, 4.744, 10.523], [4.911, 2.234, 8.517], [9.001, 5.64, 6.482], [6.128, 7.484, 13.215], [5.216, 6.1, 6.295], [1.629, 1.094, 7.818], [0.1, 2.514, 11.829], [0.963, 3.523, 7.982], [4.838, 8.171, 12.453], [9.357, 7.165, 9.264], [5.444, 0.749, 12.513], [2.961, 2.115, 11.813], [7.791, 7.553, 13.273], [3.865, 5.705, 10.219], [0.597, 7.223, 13.789], [10.232, 4.132, 11.952], [6.573, 4.87, 8.388], [2.074, 9.091, 7.473], [4.122, 1.66, 12.871], [5.691, 0.884, 10.879], [9.416, 1.769, 12.58], [1.516, 2.01, 12.518], [8.906, 9.319, 11.047], [6.244, 4.941, 6.78], [4.938, 7.596, 6.822], [1.471, 7.997, 8.468], [6.199, 8.6, 7.095], [1.042, 6.544, 5.943], [1.518, 5.007, 5.66], [0.704, 3.779, 6.379], [9.75, 9.13, 19.586], [9.911, 9.878, 14.958], [6.304, 6.578, 22.023], [9.804, 4.055, 21.833], [6.305, 3.901, 19.651], [8.054, 5.463, 22.315], [8.05, 9.342, 23.769], [8.098, 0.023, 20.127], [6.304, 4.054, 21.831], [8.032, 5.159, 20.225], [2.804, 6.578, 22.024], [0.893, 7.94, 19.787], [4.554, 5.464, 22.315], [1.052, 0.215, 22.301], [8.057, 6.903, 23.835], [2.807, 4.924, 17.931], [9.803, 1.335, 22.015], [4.969, 9.736, 12.809], [7.942, 8.028, 19.625], [2.715, 7.515, 18.21], [4.642, 2.685, 20.013], [4.551, 9.343, 23.773], [4.554, 6.902, 23.838], [9.8, 2.457, 18.15], [6.301, 9.306, 21.819], [4.552, 4.089, 23.784], [9.804, 6.581, 22.013], [4.552, 1.647, 23.83], [9.804, 9.309, 21.817], [6.305, 8.053, 23.406], [4.403, 6.329, 18.123], [1.038, 2.691, 19.958], [2.804, 9.304, 21.819], [8.095, 1.284, 18.295], [9.769, 3.793, 19.729], [4.471, 5.23, 20.055], [2.774, 10.345, 18.183], [1.053, 5.463, 22.314], [9.804, 8.051, 23.4], [1.054, 4.089, 23.786], [1.053, 1.647, 23.832], [1.408, 1.676, 16.374], [2.804, 8.052, 23.406], [2.803, 1.33, 22.013], [1.154, 5.22, 20.109], [4.595, 1.22, 18.561], [9.804, 2.797, 23.413], [6.303, 2.796, 23.411], [6.318, 5.442, 18.154], [10.182, 8.057, 15.528], [8.052, 4.089, 23.787], [9.817, 10.486, 18.141], [2.802, 4.054, 21.83], [4.507, 10.404, 20.17], [2.889, 2.387, 18.305], [4.552, 0.214, 22.299], [1.049, 6.902, 23.835], [6.303, 1.33, 22.017], [0.972, 1.316, 18.439], [2.816, 3.834, 19.754], [8.053, 1.647, 23.833], [2.728, 8.987, 19.646], [7.981, 2.692, 19.817], [4.862, 7.947, 19.307], [1.069, 10.436, 20.117], [1.052, 9.342, 23.772], [0.942, 6.437, 18.316], [8.053, 0.217, 22.3], [6.31, 10.446, 18.182], [3.33, 7.696, 12.93], [6.329, 9.222, 19.748], [2.803, 2.796, 23.409], [5.077, 3.609, 15.709], [2.418, 6.794, 15.014], [6.596, 1.169, 13.59], [6.226, 2.466, 18.03], [1.774, 8.772, 15.608], [2.54, 0.0, 16.027], [9.74, 7.789, 17.735], [4.458, 6.634, 16.092], [0.842, 6.404, 16.31], [1.326, 7.998, 12.094], [2.917, 3.296, 16.252], [8.157, 6.375, 18.426], [2.801, 4.74, 14.729], [4.876, 5.238, 14.572], [7.979, 1.369, 16.109], [6.082, 1.88, 15.671], [9.802, 5.139, 18.248], [4.258, 1.139, 16.341], [5.023, 5.279, 12.594], [8.728, 0.767, 14.199]]}, "structure_after_r2SCAN": {"cell_angstrom": [10.5, 10.5, 29.0], "elements": "O O Si O Si O O O O O Si Si O O O O O O O Si O O Si O O O O O Si O O O O Si O Si O Si O O Si O O O Si O O O Si O Si Si Si Si Si O O O O O O O O O Si Si Si Si O Si O Si Hf O O O Hf Hf O O O O O O Hf Hf O O O O O O O O O O O O O O O Hf Hf O O Hf Hf O O Hf Hf O O O Hf O O Hf Hf Hf O Hf O O O O O Hf O O Hf Hf O Hf O O O O Hf Hf O O Hf Hf O Lu O O O In O O O In Lu In O In O In O O O In", "tags": "00010011011110000011101100110101000001010110010010111111110011111000000011221221212122212111122122222211211112222122112211212112221121111212111211111111111111111111", "positions_angstrom": [[3.497, 2.172, 6.26], [4.709, 10.22, 8.587], [0.591, 2.062, 8.622], [7.467, 2.546, 9.303], [2.102, 1.363, 6.27], [1.678, 7.81, 5.162], [0.518, 2.264, 10.228], [3.134, 3.658, 11.394], [9.574, 1.588, 8.278], [8.502, 0.308, 10.438], [6.919, 3.982, 9.693], [9.22, 5.33, 11.454], [5.59, 3.755, 10.544], [1.025, 2.388, 5.604], [9.637, 4.157, 6.353], [4.038, 8.484, 5.814], [7.383, 0.137, 8.229], [5.687, 0.768, 6.42], [4.906, 7.999, 10.74], [4.395, 4.622, 11.184], [10.073, 6.316, 10.438], [10.448, 8.305, 8.895], [4.591, 1.027, 9.59], [8.393, 6.262, 12.487], [1.365, 6.654, 7.542], [8.922, 6.267, 7.973], [8.258, 8.152, 9.978], [2.348, 7.844, 9.865], [2.509, 8.99, 5.92], [8.248, 7.568, 14.719], [2.26, 10.498, 5.395], [3.172, 1.221, 10.38], [4.19, 7.248, 8.191], [8.236, 1.189, 9.097], [9.948, 6.637, 5.627], [6.011, 10.142, 7.561], [7.526, 5.428, 5.933], [3.914, 7.206, 9.758], [5.747, 3.474, 6.335], [8.054, 8.981, 12.403], [4.978, 2.168, 6.874], [10.44, 9.354, 11.296], [8.075, 4.711, 10.512], [4.911, 2.234, 8.517], [9.001, 5.64, 6.482], [6.064, 7.505, 13.19], [5.216, 6.1, 6.295], [1.629, 1.094, 7.818], [0.108, 2.589, 11.799], [0.963, 3.523, 7.982], [4.793, 8.163, 12.377], [9.335, 7.187, 9.248], [5.401, 0.729, 12.423], [2.934, 2.12, 11.76], [7.719, 7.568, 13.213], [3.786, 5.673, 10.117], [0.49, 7.15, 13.539], [10.281, 4.21, 11.934], [6.573, 4.87, 8.388], [2.074, 9.091, 7.473], [4.092, 1.649, 12.805], [5.669, 0.88, 10.812], [9.365, 1.886, 12.468], [1.503, 2.037, 12.497], [8.858, 9.336, 11.005], [6.244, 4.941, 6.78], [4.938, 7.596, 6.822], [1.471, 7.997, 8.468], [6.199, 8.6, 7.095], [1.042, 6.544, 5.943], [1.518, 5.007, 5.66], [0.704, 3.779, 6.379], [9.664, 9.18, 19.212], [9.936, 9.884, 14.624], [6.201, 6.647, 21.619], [9.701, 4.124, 21.43], [6.214, 3.956, 19.268], [7.951, 5.532, 21.912], [7.946, 9.411, 23.365], [7.992, 0.07, 19.74], [6.201, 4.123, 21.428], [7.928, 5.237, 19.816], [2.7, 6.647, 21.621], [0.807, 8.003, 19.46], [4.45, 5.533, 21.911], [0.949, 0.284, 21.897], [7.954, 6.972, 23.432], [2.74, 4.963, 17.558], [9.7, 1.404, 21.611], [4.895, 9.731, 12.72], [7.833, 8.091, 19.175], [2.614, 7.561, 17.862], [4.542, 2.743, 19.621], [4.448, 9.412, 23.369], [4.45, 6.971, 23.434], [9.699, 2.508, 17.776], [6.198, 9.375, 21.416], [4.449, 4.158, 23.38], [9.701, 6.65, 21.61], [4.448, 1.716, 23.426], [9.701, 9.378, 21.414], [6.201, 8.122, 23.002], [4.306, 6.388, 17.813], [0.943, 2.75, 19.56], [2.7, 9.373, 21.415], [8.013, 1.331, 17.972], [9.672, 3.849, 19.338], [4.377, 5.286, 19.678], [2.682, 10.38, 17.776], [0.949, 5.532, 21.91], [9.701, 8.12, 22.996], [0.951, 4.158, 23.382], [0.95, 1.716, 23.428], [1.316, 1.72, 15.978], [2.7, 8.121, 23.002], [2.699, 1.399, 21.61], [1.052, 5.266, 19.725], [4.493, 1.267, 18.183], [9.7, 2.866, 23.009], [6.2, 2.865, 23.008], [6.214, 5.484, 17.764], [10.162, 8.08, 15.282], [7.949, 4.158, 23.384], [9.723, 10.53, 17.762], [2.698, 4.123, 21.426], [4.402, 10.466, 19.772], [2.784, 2.42, 17.928], [4.448, 0.283, 21.896], [0.945, 6.971, 23.432], [6.2, 1.399, 21.613], [0.872, 1.37, 18.046], [2.722, 3.866, 19.365], [7.95, 1.716, 23.43], [2.636, 9.054, 19.264], [7.888, 2.757, 19.466], [4.749, 8.008, 18.968], [0.977, 10.504, 19.712], [0.949, 9.411, 23.368], [0.857, 6.487, 18.012], [7.95, 0.286, 21.896], [6.204, 10.492, 17.789], [3.276, 7.687, 12.765], [6.229, 9.273, 19.354], [2.7, 2.865, 23.006], [5.045, 3.662, 15.43], [2.372, 6.778, 14.747], [6.59, 1.155, 13.422], [6.147, 2.508, 17.675], [1.748, 8.786, 15.242], [2.45, 0.049, 15.634], [9.712, 7.85, 17.416], [4.398, 6.745, 15.806], [0.777, 6.414, 16.008], [1.262, 7.988, 11.92], [2.865, 3.318, 15.873], [8.054, 6.424, 17.998], [2.836, 4.771, 14.368], [4.921, 5.346, 14.382], [7.926, 1.418, 15.848], [6.028, 1.931, 15.412], [9.703, 5.195, 17.864], [4.165, 1.202, 15.974], [5.044, 5.362, 12.405], [8.714, 0.799, 14.029]]}, "run_times": ["melt and quench of 2 cells with the learned potential PET-MAD, 64 runs (164 atoms): 2,206 to 5,253 s each on 4 vCPUs (AMD EPYC, Intel Xeon).", "r²SCAN relaxation, 128 runs (164 atoms): 121 to 874 s each on 16 vCPUs (AMD EPYC, Intel Xeon).", "HSE06 single point, 4 runs (164 atoms): 380 to 559 s each on 16 vCPUs (AMD EPYC)."]}